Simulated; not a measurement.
{"formula": "Tl2HgCl4", "space_group": "Pbam", "property": "band gap", "method": {"name": "HSE06, without phonons or spin–orbit coupling, but for the values that name the coupling", "program": "dft", "known_error": "In our tests on 150 semiconductors to which it gave 1 to 4 eV, HSE06 missed the measured gap by 0.3 eV on average, and was up to about 1 eV too narrow in ionic ones."}, "notes": ["The change that spin–orbit coupling makes to the gap is from HSE06 made self-consistent with it.", "In our tests on five halides of Tl or Pb, HSE06's gap with the coupling was 0.4 to 1.0 eV narrower than the measured one."], "structure": {"cell": {"a": 8.239, "b": 11.671, "c": 4.185}, "sites": [["Tl", "4g", 0.0805, 0.3299, 0], ["Hg", "2b", 0, 0, 0.5], ["Cl", "4g", 0.2, 0.0721, 0], ["Cl", "4h", 0.1347, 0.8049, 0.5]], "relaxed_in": "r²SCAN+rVV10", "starting_structure": "a calculated one, made by putting other elements into a structure from the Materials Project or the Crystallography Open Database and relaxing it with the learned potential PET-OMat"}, "values": {"band_gap_eV": 3.36, "gap_type": "direct", "valence_top_at": "Γ", "conduction_bottom_at": "Γ", "least_direct_gap_eV": 3.36, "band_gap_with_spin_orbit_eV": 3.34, "least_direct_gap_with_spin_orbit_eV": 3.34}, "ground_state": {"method": "r²SCAN+rVV10", "program": "dft", "energy_above_hull_meV_per_atom": 22, "band_gap_eV": 2.66, "band_gap_with_spin_orbit_eV": 2.65, "magnetic_order": "none"}, "run_times": {"this_property": ["HSE06 single point with band energies (14 atoms, 30 k-points, bands at 5 k-points): 30 s on 16 vCPUs (Intel Xeon).", "HSE06 single point (14 atoms, 8 k-points): 8 s on 16 vCPUs (Intel Xeon).", "HSE06+SOC single point (14 atoms, 8 k-points): 60 s on 16 vCPUs (Intel Xeon).", "Together these used 26 vCPU-minutes."]}}